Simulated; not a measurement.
{"formula": "Li2U3V2O15", "space_group": "I4_1/amd", "property": "band gap", "method": {"name": "HSE06, without phonons or spin–orbit coupling, but for the values that name the coupling", "program": "dft"}, "notes": ["HSE06's band edges were sought on its k-mesh, at points where the ground state's bands lie at or near their edges, and where its own levels pointed to a narrower gap. So a place that symmetry doesn't fix is usually taken from those bands, and is only rough.", "The change that spin–orbit coupling makes to the gap is from HSE06 made self-consistent with it.", "HSE06's band edges weren't searched for again with the coupling, so its gap with that may really be narrower.", "Coordinates of k are in the reciprocal axes of the conventional cell."], "caution": "The crystal's structure or ground state is in some doubt; see the notes after the results.", "structure": {"origin_choice": 2, "cell": {"a": 7.36, "c": 24.672}, "sites": [["Li", "8e", 0, 0.25, 0.0307], ["U", "4a", 0, 0.75, 0.125], ["U", "8e", 0, 0.25, 0.2895], ["V", "8e", 0, 0.25, 0.1568], ["O", "4b", 0, 0.25, 0.375], ["O", "8e", 0, 0.25, 0.8017], ["O", "16h", 0, 0.0049, 0.2875], ["O", "16h", 0, 0.059, 0.1178], ["O", "16h", 0, 0.0737, 0.548]], "relaxed_in": "r²SCAN", "starting_structure": "a calculated one from the Materials Project"}, "values": {"band_gap_eV": 4.27, "gap_type": "indirect", "valence_top_at": "near k = (0.42, 0.42, 0.7)", "conduction_bottom_at": "Γ", "least_direct_gap_eV": 4.32, "least_direct_gap_at": "near k = (0.33, 0.33, 0)", "band_gap_with_spin_orbit_eV": 3.93, "least_direct_gap_with_spin_orbit_eV": 3.96}, "ground_state": {"method": "r²SCAN", "program": "dft", "energy_above_hull_meV_per_atom": 0, "band_gap_eV": 2.71, "band_gap_with_spin_orbit_eV": 2.31, "magnetic_order": "none"}, "notes_on_the_results": {"notes": ["A uranyl group also absorbs light from about 2.5 eV (Skrodzki et al., 2018, Sci. Rep. 8, 11629), by an excitation within the group, which a band gap leaves out.", "The remaining notes are on the crystal's structure and ground state.", "The ground state's band edges weren't searched for again with spin–orbit coupling, so its gap with that may be too wide."]}, "run_times": {"this_property": ["HSE06 single point with band energies (44 atoms, 3×3×3 k-mesh, bands at 5 k-points): 5.8 min on 32 vCPUs (AMD EPYC).", "HSE06 single point with band energies (44 atoms, 9 k-points, bands at 1 k-point): 2.6 min on 16 vCPUs (AMD EPYC).", "HSE06+SOC single point with band energies (44 atoms, 9 k-points, bands at 1 k-point): 31 min on 8 vCPUs (AMD EPYC).", "Together these used 8.0 vCPU-hours."]}}